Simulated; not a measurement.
{"series": "Permittivity and gap: anatase TiO₂ with 1 Gd for Ti in 8 formula units, made neutral, in the lowest arrangement found, stress-free", "what_changes": "what makes it neutral", "about": "These values are gathered from the members' own records, and the series may have further members that aren't given here. A pair of members is compared in the methods that have both. The methods disagree on it if two put it in opposite orders, each by more than any stated margin, and it's otherwise too close to tell if one is within that margin. Signs are counted likewise. A percentage is null where the mean size is within the margin. Agreement between methods doesn't show that they're right.", "quantities": [{"quantity": "1000 over the mean static permittivity", "methods_and_checks": ["DFT in VASP at 0 K, in small ordered cells, from structures that the learned potential PET-MAD proposed. Each functional has its own relaxations. A ferroelectric cell's permittivity is that of one frozen domain. So a dopant or strain that makes it more polar can lower it here, and yet raise it at room temperature, by bringing the Curie point nearer. No such permittivity has a check against measurements. Of the checks against measurements that bear on such cells, r²SCAN+rVV10 passed 1 and missed 3, as the members' records say. It missed the check of changes with doping and alloying. A doped cell is one arrangement in one shape of cell, either of which can decide the sign of a change."], "members": [{"member": "1 F for O", "note": "By formal charges, its ions' shifts give a polarisation in µC/cm² of 5.6 in r²SCAN+rVV10, 5.6 in PBEsol and 6.2 in the LDA. Its own record lists a doubt.", "r²SCAN+rVV10": 12.6, "PBEsol": 8.2, "LDA": 21.3}, {"member": "1 Ta for Ti", "note": "By formal charges, its ions' shifts give a polarisation in µC/cm² of 5.4 in r²SCAN+rVV10, 5.2 in PBEsol and 5.8 in the LDA. Its own record lists a doubt.", "r²SCAN+rVV10": 22.9, "PBEsol": 22.0, "LDA": 18.9}, {"member": "1 interstitial H", "note": "By formal charges, its ions' shifts give a polarisation in µC/cm² of 6 in r²SCAN+rVV10, 5.9 in PBEsol and 6.3 in the LDA. Its own record lists a doubt.", "r²SCAN+rVV10": 24.5, "PBEsol": 21.0, "LDA": 31.4}], "agreement": {"margin": 0.4, "all methods": {"on_each_member's_sign": {"agree": 3, "disagree": 0}, "on_each_pair's_order": {"agree": 1, "disagree": 2}}, "PBEsol against r²SCAN+rVV10": {"on_each_member's_sign": {"agree": 3, "disagree": 0}, "on_each_pair's_order": {"agree": 2, "disagree": 1}, "mean_difference": -2.93, "mean_absolute_difference_as_percent_of_the_mean_size": 14.7, "mean_absolute_difference_in_changes_between_members_as_percent_of_their_mean_size": 29.4}, "LDA against r²SCAN+rVV10": {"on_each_member's_sign": {"agree": 3, "disagree": 0}, "on_each_pair's_order": {"agree": 2, "disagree": 1}, "mean_difference": 3.87, "mean_absolute_difference_as_percent_of_the_mean_size": 32.7, "mean_absolute_difference_in_changes_between_members_as_percent_of_their_mean_size": 106.7}}}, {"quantity": "the permittivity between fields of ±1 MV/cm along the most polarisable axis", "methods_and_checks": ["DFT in VASP at 0 K, in small ordered cells, from structures that the learned potential PET-MAD proposed. Each functional has its own relaxations. Of the checks against measurements that bear on such cells, r²SCAN+rVV10 passed none and missed 1, as the members' records say. A doped cell is one arrangement in one shape of cell, either of which can decide the sign of a change."], "members": [{"member": "1 F for O", "note": "Its own record lists a doubt.", "r²SCAN+rVV10": 107.0, "PBEsol": 117.0, "LDA": 75.1}, {"member": "1 Ta for Ti", "note": "The field switches it in r²SCAN+rVV10 and PBEsol. Its own record lists a doubt.", "r²SCAN+rVV10": 99.3, "PBEsol": 105.0, "LDA": 69.1}, {"member": "1 interstitial H", "note": "Its own record lists a doubt.", "r²SCAN+rVV10": 56.6, "PBEsol": 63.6, "LDA": 39.6}], "agreement": {"margin": 2.3, "all methods": {"on_each_member's_sign": {"agree": 3, "disagree": 0}, "on_each_pair's_order": {"agree": 3, "disagree": 0}}, "PBEsol against r²SCAN+rVV10": {"on_each_member's_sign": {"agree": 3, "disagree": 0}, "on_each_pair's_order": {"agree": 3, "disagree": 0}, "mean_difference": 7.57, "mean_absolute_difference_as_percent_of_the_mean_size": 8.6, "mean_absolute_difference_in_changes_between_members_as_percent_of_their_mean_size": 8.5}, "LDA against r²SCAN+rVV10": {"on_each_member's_sign": {"agree": 3, "disagree": 0}, "on_each_pair's_order": {"agree": 3, "disagree": 0}, "mean_difference": -26.4, "mean_absolute_difference_as_percent_of_the_mean_size": 30.1, "mean_absolute_difference_in_changes_between_members_as_percent_of_their_mean_size": 29.6}}}, {"quantity": "the gap, in eV", "methods_and_checks": ["DFT in VASP at 0 K, in small ordered cells, from structures that the learned potential PET-MAD proposed. Each functional has its own relaxations, but for the hybrids and any G₀W₀, which are on the r²SCAN+rVV10 structures. Of the checks against measurements that bear on such cells, HSE06 passed 1 and missed none, as the members' records say. A doped cell is one arrangement in one shape of cell, either of which can decide the sign of a change."], "members": [{"member": "1 F for O", "note": "Its own record lists a doubt.", "r²SCAN+rVV10": 2.53, "PBEsol": 2.14, "LDA": 2.13, "HSE06": 3.69, "dielectric-dependent hybrid": 3.69}, {"member": "1 Ta for Ti", "note": "Its own record lists a doubt.", "r²SCAN+rVV10": 2.53, "PBEsol": 2.13, "LDA": 2.14, "HSE06": 3.67, "dielectric-dependent hybrid": 3.68}, {"member": "1 interstitial H", "note": "Its own record lists a doubt.", "r²SCAN+rVV10": 2.72, "PBEsol": 2.29, "LDA": 2.36, "HSE06": 3.89, "dielectric-dependent hybrid": 3.87}], "agreement": {"margin": 0.02, "all methods": {"on_each_member's_sign": {"agree": 3, "disagree": 0}, "on_each_pair's_order": {"agree": 2, "disagree": 0, "too_close_to_tell": 1}}, "PBEsol against r²SCAN+rVV10": {"on_each_member's_sign": {"agree": 3, "disagree": 0}, "on_each_pair's_order": {"agree": 2, "disagree": 0, "too_close_to_tell": 1}, "mean_difference": -0.407, "mean_absolute_difference_as_percent_of_the_mean_size": 15.7, "mean_absolute_difference_in_changes_between_members_as_percent_of_their_mean_size": 21.1}, "LDA against r²SCAN+rVV10": {"on_each_member's_sign": {"agree": 3, "disagree": 0}, "on_each_pair's_order": {"agree": 2, "disagree": 0, "too_close_to_tell": 1}, "mean_difference": -0.383, "mean_absolute_difference_as_percent_of_the_mean_size": 14.8, "mean_absolute_difference_in_changes_between_members_as_percent_of_their_mean_size": 21.1}, "HSE06 against r²SCAN+rVV10": {"on_each_member's_sign": {"agree": 3, "disagree": 0}, "on_each_pair's_order": {"agree": 2, "disagree": 0, "too_close_to_tell": 1}, "mean_difference": 1.16, "mean_absolute_difference_as_percent_of_the_mean_size": 44.6, "mean_absolute_difference_in_changes_between_members_as_percent_of_their_mean_size": 15.8}, "dielectric-dependent hybrid against r²SCAN+rVV10": {"on_each_member's_sign": {"agree": 3, "disagree": 0}, "on_each_pair's_order": {"agree": 2, "disagree": 0, "too_close_to_tell": 1}, "mean_difference": 1.15, "mean_absolute_difference_as_percent_of_the_mean_size": 44.5, "mean_absolute_difference_in_changes_between_members_as_percent_of_their_mean_size": 5.3}}}]}